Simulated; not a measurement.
{"formula": "WRh5Zn4", "space_group": "P4/mmm", "property": "optical response and colour of a metal", "method": {"name": "r²SCAN", "program": "dft", "known_error": "In our tests on 21 metals, its reflectance near 633 nm missed the measured one by 4 percentage points in the median, but by 19 to 28 in copper, TiN and AuAl₂, and in an earlier test by 38 in VN."}, "notes": ["The spectrum is that of independent particles, without local fields or spin–orbit coupling. The free electrons' damping isn't calculated, but taken as 0.1 eV. The transitions between bands are smeared by 0.1 eV, and their lifetimes, which would smooth peaks and dips, are left out.", "A reflectance is a flat surface's at normal incidence, and the colour is that of its mirror reflection in daylight. They and ε are means over polarisations. The film is free-standing and has that mean ε, and the sunlight is AM1.5G. The sphere is far smaller than the wavelength, and a value for a range is a mean over photon energy.", "The lowest plasmon is taken as the first energy at which ε₁ rises through zero with an ε₂ under 2, or under 5 if that zero is sharp. The strongest peak of energy loss can lie far higher. Over 8 eV ε₁ often grazes zero, so the plasmon can be many eV wide, and another zero could have counted. Its energy hasn't been tested against measurement."], "structure": {"cell": {"a": 2.911, "c": 15.987}, "sites": [["W", "1a", 0, 0, 0], ["Rh", "1d", 0.5, 0.5, 0.5], ["Rh", "2h", 0.5, 0.5, 0.1095], ["Rh", "2h", 0.5, 0.5, 0.3063], ["Zn", "2g", 0, 0, 0.2111], ["Zn", "2g", 0, 0, 0.4033]], "relaxed_in": "r²SCAN", "starting_structure": "a calculated one from the Alexandria database"}, "values": {"unscreened_plasma_energy_of_free_electrons_eV": 6.08, "least_unscreened_plasma_energy_over_polarisations_eV": 4.77, "polarisation_of_plasmon_and_onset": "across c", "lowest_plasmon_eV": 20.19, "interband_onset_eV": null, "reflectance_percent": {"450 nm": 52, "550 nm": 54, "633 nm": 58, "650 nm": 59}, "permittivity_at_633_nm": {"ε1": -4.2, "ε2": 18}, "interband_ε2": {"0.5 eV": 70, "0.75 eV": 38, "1 eV": 27, "1.25 eV": 19, "1.5 eV": 19, "2 eV": 17, "3 eV": 14, "5 eV": 7.1}, "plasmonic_quality_−ε1/ε2_at_633_nm": 0.23, "colour_CIELAB": {"L*": 79, "a*": 2, "b*": 2, "C*": 3}, "sunlight_absorbed_by_an_opaque_piece_percent": 36, "daylight_through_a_10_nm_film_percent": 25, "width_of_hyperbolic_range_eV": 0.0, "absorption_of_a_small_sphere_in_water_um2_per_um3": {"400 to 700 nm": 16, "700 to 1350 nm": 5.5}, "mean_interband_ε2_from_800_to_2500_nm": 31}, "ground_state": {"method": "r²SCAN", "program": "dft", "energy_above_hull_meV_per_atom": 59, "magnetic_order": "none"}, "notes_on_the_results": {"notes": ["The free electrons' plasma energy is 6.08 eV (6.6 across c and 4.8 along c). The plasmon is given for light polarised across c, where the crystal conducts best. That polarisation's ε₁ first rises through zero at 5.60 eV, but with an ε₂ of 6.6 that is too damped to count as a plasmon. The lowest zero that is sharp, or has little loss, is the plasmon at 20.19 eV.", "For light polarised across c, the ε₂ of the transitions between bands is already over 1 at 0.3 eV, the lowest energy that is looked at, so no onset is given. A clear window, in which it stays under 1 just above the plasmon, is looked for only where the plasmon lies under 5 eV.", "At 633 nm, depending on the polarisation, it reflects 56% across c and 60% along c, a contrast of 4 points.", "The absorption of a small sphere of it in water has no strong, clear peak between 0.5 and 5 eV, but rises to 70 μm² per μm³ by 5 eV. The sphere's plasmon needs ε₁ near −3.5 and a small ε₂.", "From 3.76 eV to 4.15 eV, ε₁ is negative for one polarisation and positive for another, and that is the widest of several such stretches. But to count as hyperbolic it has to be larger in size than ε₂ in both, and no such range is 0.05 eV wide. Within that stretch it comes nearest at 4.04 eV, where ε is −2.9 + 11i across c and 0.75 + 12i along c."]}, "run_times": {"this_property": ["r²SCAN single point with independent-particle optics (10 atoms, 484 k-points, 242-point k-mesh for the optics, 149 bands, k·p interpolation between the k-points): 1.8 min on 4 vCPUs (AMD EPYC)."]}}